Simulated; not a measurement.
{"material": "Os(0001) on O-ended PtCoO₂(0001) (delafossite structure)", "family": "metal films on metallic oxides", "design": {"metal": "Os(0001)", "substrate": "PtCoO2(0001):O"}, "interface": "Os(0001) on O-ended PtCoO₂(0001) (delafossite structure)", "metal_structure": "hcp", "model": "A clean film on a clean face, at 0 K. It is strained to a common cell with at least six of its atoms to a layer, and never to a smaller one or a multiple of that, even where the two lattices match, so it usually meets the face at many different sites. The work of adhesion is the work to part them, or twice the metal's surface energy if that is less. The contact angle follows from it by the Young–Dupré equation.", "method": "r²SCAN+rVV10 with PAW at 450 eV, in the DFT code. The learned potential PET-MAD searched for the face's reconstruction and the film's placing, and DFT relaxed the lowest that it found, with the ceramic's lower half held and the film's outer layers rigid. There is no dipole correction. Each material's crystal and surface energy, and an insulator's band edges, were calculated once beforehand, and aren't among this design's timed runs.", "check_against_measurements": {"summary": "No measurement of wetting was found for these crystals, so the values are unchecked. On insulating oxides and halides, the same method's changes were 0.73 J/m² off, against 0.84 for predicting none.", "properties": {}}, "warnings": ["This face's ending names its highest atoms, or an ionic crystal's highest cation, which needn't make up its whole outer plane."], "caution": "Some of these results are doubtful; see the notes after them.", "work_of_adhesion_J_per_m2": 3.5, "work_to_part_J_per_m2": 3.5, "work_to_part_before_sides_relax_J_per_m2": 4.17, "work_to_part_by_PET_MAD_J_per_m2": 2.36, "given_back_as_sides_relax_J_per_m2": {"film": 0.24, "ceramic": 0.44}, "contact_angle_degrees": 92, "metal_surface_energy_J_per_m2": 3.64, "ceramic_surface_energy_mean_of_both_faces_J_per_m2": 2.87, "first_layer_above_highest_ceramic_atom_angstrom": 2.03, "first_layer_to_nearest_ceramic_atom": {"Os–Pt": {"least_angstrom": 6.05, "mean_angstrom": 6.1, "film_atoms": 7, "film_atoms_near_the_least": 7, "near_means_within_angstrom": 0.35}, "Os–O": {"least_angstrom": 2.05, "mean_angstrom": 2.15, "film_atoms": 7, "film_atoms_near_the_least": 7, "near_means_within_angstrom": 0.35}, "Os–Co": {"least_angstrom": 3.12, "mean_angstrom": 3.24, "film_atoms": 7, "film_atoms_near_the_least": 7, "near_means_within_angstrom": 0.35}}, "in_the_top_angstrom_of_a_cell_of_the_bare_face": "1 O and 1 Co", "area_angstrom2": 47.9, "film_principal_strains": [0.0297, 0.0297], "angle_as_laid_between_film_shortest_in_plane_bond_and_face_shortest_repeat_degrees": 21.8, "k_mesh": [4, 4, 1], "crystals": ["PtCoO₂ is indexed in R-3m, with a = 2.811 Å, c = 17.763 Å, as DFT relaxed it. It started from the Materials Project's entry mp-19210, which PET-MAD relaxed first."], "structure_relaxed_by_PET_MAD": {"cell_angstrom": [[-7.028, 2.435, 0.0], [1.406, -7.304, 0.0], [0.0, 0.0, 29.347]], "elements": ["Pt", "Pt", "Pt", "Pt", "Pt", "Pt", "Pt", "O", "O", "O", "O", "O", "O", "O", "Co", "Co", "Co", "Co", "Co", "Co", "Co", "O", "O", "O", "O", "O", "O", "O", "Pt", "Pt", "Pt", "Pt", "Pt", "Pt", "Pt", "O", "O", "O", "O", "O", "O", "O", "Co", "Co", "Co", "Co", "Co", "Co", "Co", "O", "O", "O", "O", "O", "O", "O", "Os", "Os", "Os", "Os", "Os", "Os", "Os", "Os", "Os", "Os", "Os", "Os", "Os", "Os", "Os", "Os", "Os", "Os", "Os", "Os", "Os", "Os", "Os", "Os", "Os", "Os", "Os", "Os"], "positions_angstrom": [[-1.404, -4.064, 5.5], [-2.809, -1.63, 5.5], [-4.215, 0.805, 5.5], [-5.621, -1.63, 5.5], [0.002, -1.63, 5.5], [0.002, -6.499, 5.5], [-4.215, -4.064, 5.5], [-1.405, -4.057, 7.541], [-2.811, -1.623, 7.541], [-4.216, 0.812, 7.541], [-5.622, -1.623, 7.541], [0.001, -1.623, 7.541], [0.001, -6.492, 7.541], [-4.216, -4.057, 7.541], [-2.811, -4.869, 8.509], [-4.216, -2.434, 8.509], [-5.622, 0.0, 8.509], [0.001, -4.869, 8.509], [-1.405, -2.434, 8.509], [-2.811, 0.0, 8.509], [-5.622, -4.869, 8.509], [-2.811, -3.246, 9.483], [-4.217, -0.812, 9.483], [-5.623, 1.623, 9.483], [-0.0, -3.246, 9.483], [-1.406, -0.812, 9.483], [-1.406, -5.681, 9.483], [-5.623, -3.246, 9.483], [-2.815, -3.257, 11.483], [-4.225, -0.814, 11.483], [-5.626, 1.618, 11.493], [-0.017, -3.246, 11.484], [-1.404, -0.814, 11.483], [-1.407, -5.701, 11.484], [-5.615, -3.243, 11.485], [-2.814, -3.262, 13.478], [-4.229, -0.814, 13.479], [-5.626, 1.617, 13.513], [-0.042, -3.238, 13.486], [-1.402, -0.813, 13.479], [-1.402, -5.727, 13.485], [-5.596, -3.227, 13.486], [-1.422, -4.099, 14.441], [-2.816, -1.63, 14.432], [-4.218, 0.775, 14.471], [-5.651, -1.603, 14.441], [-0.031, -1.619, 14.471], [0.031, -6.493, 14.442], [-4.198, -4.048, 14.471], [-2.78, -4.967, 15.463], [-4.244, -2.317, 15.465], [-5.722, 0.01, 15.463], [-0.004, -4.874, 15.438], [-1.506, -2.521, 15.464], [-2.699, -0.049, 15.464], [-5.564, -4.799, 15.465], [-9.05, 2.181, 17.475], [-9.057, -0.564, 17.476], [-6.416, 0.238, 17.459], [-9.658, -3.234, 17.46], [-7.032, -2.435, 17.472], [-11.431, 0.815, 17.477], [-5.028, -4.306, 17.458], [-9.847, 0.812, 19.544], [-10.254, -1.925, 19.526], [-7.605, -0.924, 19.542], [-12.013, 2.532, 19.524], [-8.057, -3.682, 19.544], [-5.443, -2.695, 19.544], [-7.273, 1.828, 19.523], [-8.843, 2.086, 21.692], [-9.244, -0.696, 21.692], [-6.634, 0.348, 21.692], [-9.646, -3.478, 21.692], [-7.036, -2.435, 21.692], [-11.454, 1.043, 21.692], [-4.827, -4.174, 21.692], [-9.847, 0.811, 23.847], [-10.249, -1.971, 23.847], [-7.638, -0.928, 23.847], [-12.056, 2.55, 23.847], [-8.04, -3.71, 23.847], [-5.429, -2.667, 23.847], [-7.236, 1.855, 23.847]]}, "structure_relaxed_by_DFT": {"cell_angstrom": [[-7.028, 2.435, 0.0], [1.406, -7.304, 0.0], [0.0, 0.0, 29.347]], "elements": ["Pt", "Pt", "Pt", "Pt", "Pt", "Pt", "Pt", "O", "O", "O", "O", "O", "O", "O", "Co", "Co", "Co", "Co", "Co", "Co", "Co", "O", "O", "O", "O", "O", "O", "O", "Pt", "Pt", "Pt", "Pt", "Pt", "Pt", "Pt", "O", "O", "O", "O", "O", "O", "O", "Co", "Co", "Co", "Co", "Co", "Co", "Co", "O", "O", "O", "O", "O", "O", "O", "Os", "Os", "Os", "Os", "Os", "Os", "Os", "Os", "Os", "Os", "Os", "Os", "Os", "Os", "Os", "Os", "Os", "Os", "Os", "Os", "Os", "Os", "Os", "Os", "Os", "Os", "Os", "Os"], "positions_angstrom": [[-1.404, -4.064, 5.5], [-2.809, -1.63, 5.5], [-4.215, 0.805, 5.5], [-5.621, -1.63, 5.5], [0.002, -1.63, 5.5], [0.002, -6.499, 5.5], [-4.215, -4.064, 5.5], [-1.405, -4.057, 7.541], [-2.811, -1.623, 7.541], [-4.216, 0.812, 7.541], [-5.622, -1.623, 7.541], [0.001, -1.623, 7.541], [0.001, -6.492, 7.541], [-4.216, -4.057, 7.541], [-2.811, -4.869, 8.509], [-4.216, -2.434, 8.509], [-5.622, 0.0, 8.509], [0.001, -4.869, 8.509], [-1.405, -2.434, 8.509], [-2.811, 0.0, 8.509], [-5.622, -4.869, 8.509], [-2.811, -3.246, 9.483], [-4.217, -0.812, 9.483], [-5.623, 1.623, 9.483], [0.0, -3.246, 9.483], [-1.406, -0.812, 9.483], [-1.406, -5.681, 9.483], [-5.623, -3.246, 9.483], [-2.812, -3.254, 11.474], [-4.224, -0.811, 11.474], [-5.624, 1.622, 11.484], [-0.017, -3.24, 11.476], [-1.403, -0.808, 11.474], [-1.405, -5.699, 11.476], [-5.611, -3.238, 11.476], [-2.813, -3.259, 13.466], [-4.229, -0.809, 13.466], [-5.625, 1.621, 13.493], [-0.04, -3.233, 13.472], [-1.4, -0.807, 13.466], [-1.403, -5.722, 13.472], [-5.594, -3.224, 13.472], [-1.421, -4.092, 14.428], [-2.814, -1.625, 14.417], [-4.218, 0.784, 14.448], [-5.647, -1.598, 14.428], [-0.026, -1.614, 14.449], [0.032, -6.49, 14.428], [-4.199, -4.046, 14.448], [-2.784, -4.972, 15.439], [-4.242, -2.315, 15.439], [-5.727, 0.022, 15.439], [-0.003, -4.871, 15.42], [-1.504, -2.517, 15.439], [-2.697, -0.044, 15.439], [-5.554, -4.796, 15.439], [-9.002, 2.157, 17.47], [-9.1, -0.595, 17.47], [-6.468, 0.247, 17.463], [-9.642, -3.294, 17.463], [-7.033, -2.436, 17.47], [-11.433, 0.864, 17.471], [-4.986, -4.269, 17.464], [-9.845, 0.807, 19.509], [-10.257, -1.943, 19.5], [-7.615, -0.927, 19.521], [-12.019, 2.54, 19.5], [-8.052, -3.696, 19.52], [-5.435, -2.69, 19.52], [-7.257, 1.826, 19.499], [-8.84, 2.084, 21.614], [-9.242, -0.699, 21.614], [-6.631, 0.345, 21.614], [-9.643, -3.481, 21.614], [-7.033, -2.438, 21.614], [-11.451, 1.04, 21.614], [-4.824, -4.177, 21.614], [-9.844, 0.808, 23.769], [-10.246, -1.974, 23.769], [-7.635, -0.931, 23.769], [-12.053, 2.548, 23.769], [-8.037, -3.713, 23.769], [-5.426, -2.67, 23.769], [-7.234, 1.852, 23.769]]}, "notes_on_the_results": {"known_limit": "The work to part is the strained film's, while the metal's surface energy is the unstrained one. The contact angle, the cap on the work of adhesion and any interface energy therefore mix the two, and may be biased where the strain changes the film's area by over 5%, as it does in this cell. The size of that bias wasn't calculated. There is no Hubbard U, and no spin unless the metal is a magnet, so the oxide's metal ions at the cut face may be poorly described. "}, "run_times": ["search of a film's placings with PET-MAD (84 atoms): 60 s on 16 vCPUs (AMD EPYC).", "r²SCAN+rVV10 relaxation of a slab, 5 runs (28 to 84 atoms): 62 to 305 s each on 16 vCPUs (AMD EPYC, Intel Xeon)."]}